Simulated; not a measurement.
{"formula": "Cu(OH)F", "space_group": "P2_1/c", "property": "infrared spectrum", "method": {"name": "r²SCAN+rVV10, from the harmonic vibrations at Γ and the Born charges, with those charges from Berry phases, and with the electronic permittivity in HSE06", "program": "dft", "known_error": "In our tests of r²SCAN on 200 measured infrared and Raman lines of 41 crystals, half of the frequencies were within 1.6% and nine in ten within 7%, soft ones worst, but no intensity was compared with a measurement; none of those tests was on a magnet."}, "notes": ["In our tests HSE06's electronic permittivity was 5% below the measured one in MnO, and 7 to 25% below PBEsol+U's in four oxides.", "By symmetry, the optical modes are 12Ag + 12Bg, seen in Raman spectra alone; and 11Au + 10Bu, seen in infrared spectra alone.", "Only a few kinds of bond are examined in naming a mode's motion, so it may also stretch others.", "The lines are at their harmonic, transverse frequencies. Stability away from Γ wasn't calculated. Intensities are areas, averaged over directions and for a mole of the formula as it's written. A relative one has the largest as 100, and is null where symmetry forbids the line. Brackets give the direction of the field that is absorbed. Only the main shares of the kinetic energy are given.", "Harmonic stretches of bonds to H lie several per cent above the real ones.", "The remaining notes are on the crystal's structure and ground state.", "Without a U, the gap in r²SCAN+rVV10 of a compound with moments on an open d shell can be several times too narrow.", "r²SCAN+rVV10 can choose the wrong magnetic order, or give one to a crystal that really has none."], "structure": {"cell": {"a": 5.039, "b": 6.309, "c": 5.291, "beta": 113.61}, "sites": [["Cu", "4e", 0.01, 0.1208, 0.2428], ["O", "4e", 0.174, 0.6383, 0.6613], ["H", "4e", 0.3891, 0.6368, 0.7494], ["F", "4e", 0.2722, 0.1127, 0.6275]], "relaxed_in": "r²SCAN+rVV10", "starting_structure": "a measured one from the Crystallography Open Database"}, "values": {"infrared_active_lines": 21, "strongest_line_cm-1": 3165, "its_intensity_km_per_mol": 2628, "total_intensity_km_per_mol": 3348, "highest_polar_longitudinal_frequency_cm-1": 3372, "lines": [{"frequency_cm-1": 111, "symmetry": "Ag", "relative_intensity": null, "raman_active": true, "kinetic_energy": "Cu 83%"}, {"frequency_cm-1": 116, "symmetry": "Au (∥ b)", "relative_intensity": 0, "raman_active": false, "kinetic_energy": "Cu 83%"}, {"frequency_cm-1": 122, "symmetry": "Bg", "relative_intensity": null, "raman_active": true, "kinetic_energy": "Cu 89%"}, {"frequency_cm-1": 130, "symmetry": "Ag", "relative_intensity": null, "raman_active": true, "kinetic_energy": "Cu 77%"}, {"frequency_cm-1": 149, "symmetry": "Au (∥ b)", "relative_intensity": 1, "raman_active": false, "kinetic_energy": "Cu 51%, F 42%"}, {"frequency_cm-1": 165, "symmetry": "Bg", "relative_intensity": null, "raman_active": true, "kinetic_energy": "F 78%, Cu 19%"}, {"frequency_cm-1": 170, "symmetry": "Au (∥ b)", "relative_intensity": 0, "raman_active": false, "kinetic_energy": "F 65%, Cu 28%"}, {"frequency_cm-1": 177, "symmetry": "Ag", "relative_intensity": null, "raman_active": true, "kinetic_energy": "Cu 47%, F 45%"}, {"frequency_cm-1": 178, "symmetry": "Bu (⊥ b)", "relative_intensity": 0, "raman_active": false, "kinetic_energy": "F 82%, Cu 15%"}, {"frequency_cm-1": 197, "symmetry": "Ag", "relative_intensity": null, "raman_active": true, "kinetic_energy": "F 88%"}, {"frequency_cm-1": 218, "symmetry": "Bg", "relative_intensity": null, "raman_active": true, "kinetic_energy": "F 54%, Cu 44%"}, {"frequency_cm-1": 226, "symmetry": "Bu (⊥ b)", "relative_intensity": 4, "raman_active": false, "kinetic_energy": "F 64%, Cu 35%"}, {"frequency_cm-1": 228, "symmetry": "Ag", "relative_intensity": null, "raman_active": true, "kinetic_energy": "F 58%, Cu 35%"}, {"frequency_cm-1": 240, "symmetry": "Bg", "relative_intensity": null, "raman_active": true, "kinetic_energy": "F 66%, Cu 33%"}, {"frequency_cm-1": 245, "symmetry": "Au (∥ b)", "relative_intensity": 0, "raman_active": false, "kinetic_energy": "F 75%, Cu 20%"}, {"frequency_cm-1": 250, "symmetry": "Bu (⊥ b)", "relative_intensity": 0, "raman_active": false, "kinetic_energy": "Cu 61%, F 30%"}, {"frequency_cm-1": 251, "symmetry": "Bg", "relative_intensity": null, "raman_active": true, "kinetic_energy": "Cu 63%, F 18%, O 18%"}, {"frequency_cm-1": 305, "symmetry": "Ag", "relative_intensity": null, "raman_active": true, "kinetic_energy": "O 64%, F 29%", "motion": "shifts OH groups"}, {"frequency_cm-1": 333, "symmetry": "Bu (⊥ b)", "relative_intensity": 3, "raman_active": false, "kinetic_energy": "F 51%, O 40%", "motion": "stretches Cu–F and Cu–O"}, {"frequency_cm-1": 365, "symmetry": "Bg", "relative_intensity": null, "raman_active": true, "kinetic_energy": "O 42%, F 40%, Cu 15%", "motion": "stretches Cu–F"}, {"frequency_cm-1": 396, "symmetry": "Au (∥ b)", "relative_intensity": 0, "raman_active": false, "kinetic_energy": "F 78%, Cu 16%", "motion": "stretches Cu–F"}, {"frequency_cm-1": 424, "symmetry": "Ag", "relative_intensity": null, "raman_active": true, "kinetic_energy": "F 39%, O 34%, Cu 24%", "motion": "stretches Cu–F and Cu–O"}, {"frequency_cm-1": 428, "symmetry": "Au (∥ b)", "relative_intensity": 0, "raman_active": false, "kinetic_energy": "O 79%", "motion": "shifts OH groups"}, {"frequency_cm-1": 435, "symmetry": "Bu (⊥ b)", "relative_intensity": 6, "raman_active": false, "kinetic_energy": "O 46%, F 27%, Cu 23%", "motion": "stretches Cu–O and Cu–F"}, {"frequency_cm-1": 446, "symmetry": "Bg", "relative_intensity": null, "raman_active": true, "kinetic_energy": "O 52%, F 32%", "motion": "shifts OH groups"}, {"frequency_cm-1": 464, "symmetry": "Au (∥ b)", "relative_intensity": 2, "raman_active": false, "kinetic_energy": "O 81%", "motion": "shifts OH groups"}, {"frequency_cm-1": 472, "symmetry": "Bu (⊥ b)", "relative_intensity": 1, "raman_active": false, "kinetic_energy": "O 78%", "motion": "shifts OH groups"}, {"frequency_cm-1": 479, "symmetry": "Ag", "relative_intensity": null, "raman_active": true, "kinetic_energy": "O 70%, F 16%", "motion": "shifts OH groups"}, {"frequency_cm-1": 479, "symmetry": "Bg", "relative_intensity": null, "raman_active": true, "kinetic_energy": "O 74%, Cu 18%", "motion": "shifts OH groups"}, {"frequency_cm-1": 488, "symmetry": "Au (∥ b)", "relative_intensity": 2, "raman_active": false, "kinetic_energy": "O 75%, Cu 17%", "motion": "shifts OH groups"}, {"frequency_cm-1": 527, "symmetry": "Bg", "relative_intensity": null, "raman_active": true, "kinetic_energy": "O 87%", "motion": "shifts OH groups"}, {"frequency_cm-1": 531, "symmetry": "Ag", "relative_intensity": null, "raman_active": true, "kinetic_energy": "O 83%", "motion": "shifts OH groups"}, {"frequency_cm-1": 531, "symmetry": "Bu (⊥ b)", "relative_intensity": 0, "raman_active": false, "kinetic_energy": "O 74%, Cu 16%", "motion": "shifts OH groups"}, {"frequency_cm-1": 988, "symmetry": "Bu (⊥ b)", "relative_intensity": 2, "raman_active": false, "kinetic_energy": "H 94%", "motion": "turns OH groups"}, {"frequency_cm-1": 992, "symmetry": "Au (∥ b)", "relative_intensity": 2, "raman_active": false, "kinetic_energy": "H 93%", "motion": "turns OH groups"}, {"frequency_cm-1": 1011, "symmetry": "Ag", "relative_intensity": null, "raman_active": true, "kinetic_energy": "H 94%", "motion": "turns OH groups"}, {"frequency_cm-1": 1022, "symmetry": "Ag", "relative_intensity": null, "raman_active": true, "kinetic_energy": "H 94%", "motion": "turns OH groups"}, {"frequency_cm-1": 1043, "symmetry": "Bg", "relative_intensity": null, "raman_active": true, "kinetic_energy": "H 95%", "motion": "turns OH groups"}, {"frequency_cm-1": 1052, "symmetry": "Bu (⊥ b)", "relative_intensity": 0, "raman_active": false, "kinetic_energy": "H 94%", "motion": "turns OH groups"}, {"frequency_cm-1": 1060, "symmetry": "Au (∥ b)", "relative_intensity": 0, "raman_active": false, "kinetic_energy": "H 93%", "motion": "turns OH groups"}, {"frequency_cm-1": 1084, "symmetry": "Bg", "relative_intensity": null, "raman_active": true, "kinetic_energy": "H 93%", "motion": "turns OH groups"}, {"frequency_cm-1": 3164, "symmetry": "Au (∥ b)", "relative_intensity": 0, "raman_active": false, "kinetic_energy": "H 94%", "motion": "stretches O–H"}, {"frequency_cm-1": 3165, "symmetry": "Bg", "relative_intensity": null, "raman_active": true, "kinetic_energy": "H 94%", "motion": "stretches O–H"}, {"frequency_cm-1": 3165, "symmetry": "Bu (⊥ b)", "relative_intensity": 100, "raman_active": false, "kinetic_energy": "H 94%", "motion": "stretches O–H"}, {"frequency_cm-1": 3166, "symmetry": "Ag", "relative_intensity": null, "raman_active": true, "kinetic_energy": "H 94%", "motion": "stretches O–H"}]}, "ground_state": {"method": "r²SCAN+rVV10", "program": "dft", "energy_above_hull_meV_per_atom": 5, "magnetic_order": "antiferromagnetic"}, "notes_on_the_results": {"notes": ["The Born charges, as means over directions and each element's atoms, are 1.86 for Cu, −1.27 for O, 0.66 for H and −1.25 for F. A line's dipole needn't follow from the mean Born charges, since their principal values run from 1.28 to 2.26 for Cu, from 0.15 to 1.63 for H and from −1.65 to −0.93 for F.", "The remaining notes are on the crystal's structure and ground state.", "The crystal lies 5 meV per atom above another structure of this formula, one from our own calculations in space group P2_12_12_1."]}, "run_times": {"this_property": ["r²SCAN+rVV10 finite-difference Γ-point phonons with their ground state (16 atoms, 120 k-points, spin-polarised): 6.7 min on 16 vCPUs (AMD EPYC).", "r²SCAN+rVV10 single point with Berry-phase polarisation, 25 runs (16 atoms, 180 k-points, spin-polarised): 14 to 27 s each on 16 vCPUs (AMD EPYC), summing to 8.9 min.", "HSE06 single point (16 atoms, 32 k-points, spin-polarised): 51 s on 16 vCPUs (AMD EPYC).", "HSE06 DFPT permittivity and Born charges with their ground state (16 atoms, 32 k-points, further k-points of its own for the field's response, spin-polarised): 5.7 min on 16 vCPUs (AMD EPYC).", "Together these used 5.9 vCPU-hours."]}}